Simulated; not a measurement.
{"formula": "HoCo2B2", "space_group": "I4/mmm", "property": "optical response and colour of a metal", "method": {"name": "r²SCAN", "program": "our DFT code", "known_error": "In our tests on 21 metals, its reflectance near 633 nm missed the measured one by 4 percentage points in the median, but by 19 to 28 in copper, TiN and AuAl₂, and in an earlier test by 38 in VN."}, "notes": ["The spectrum is that of independent particles, without local fields or spin–orbit coupling. The free electrons' damping isn't calculated, but taken as 0.1 eV. The transitions between bands are smeared by 0.1 eV, and their lifetimes, which would smooth peaks and dips, are left out.", "A reflectance is a flat surface's at normal incidence, and the colour is that of its mirror reflection in daylight. They and ε are means over polarisations. The film is free-standing and has that mean ε, and the sunlight is AM1.5G. The sphere is far smaller than the wavelength, and a value for a range is a mean over photon energy. The dip is the lowest clear local minimum from 390 to 750 nm, and its place is only rough.", "The 4f electrons of Ho are held in the core, so every transition from or to them is missing.", "The lowest plasmon is taken as the first energy at which ε₁ rises through zero with an ε₂ under 2, or under 5 if that zero is sharp. The strongest peak of energy loss can lie far higher. Over 8 eV ε₁ often grazes zero, so the plasmon can be many eV wide, and another zero could have counted. Its energy hasn't been tested against measurement.", "The remaining notes are on the crystal's structure and ground state.", "Ho is calculated as trivalent, with its 4f electrons held in the core, so their moment and levels are left out. Its PAW file is pslibrary's, regenerated with an added f projector that was set by agreement with VASP."], "caution": "The crystal's structure or ground state is in some doubt; see the notes after the results.", "values": {"unscreened_plasma_energy_of_free_electrons_eV": 4.48, "least_unscreened_plasma_energy_over_polarisations_eV": 4.0, "polarisation_of_plasmon_and_onset": "along c", "lowest_plasmon_eV": 14.77, "interband_onset_eV": null, "reflectance_percent": {"450 nm": 41, "550 nm": 47, "633 nm": 51, "650 nm": 51}, "permittivity_at_633_nm": {"ε1": 2.6, "ε2": 17}, "dip_in_reflectance": {"wavelength_nm": 410, "reflectance_percent": 36}, "interband_ε2": {"0.5 eV": 19, "0.75 eV": 20, "1 eV": 31, "1.25 eV": 24, "1.5 eV": 17, "2 eV": 17, "3 eV": 8.9, "5 eV": 9.6}, "colour_CIELAB": {"L*": 75, "a*": 1, "b*": 8, "C*": 8}, "sunlight_absorbed_by_an_opaque_piece_percent": 47, "daylight_through_a_10_nm_film_percent": 31, "width_of_hyperbolic_range_eV": 0.0, "absorption_of_a_small_sphere_in_water_um2_per_um3": {"400 to 700 nm": 20, "700 to 1350 nm": 6.3}, "mean_interband_ε2_from_800_to_2500_nm": 23}, "structure": {"cell": {"a": 3.523, "c": 9.269}, "sites": [["Ho", "2a", 0, 0, 0], ["Co", "4d", 0, 0.5, 0.25], ["B", "4e", 0, 0, 0.3482]], "relaxed_in": "r²SCAN", "starting_structure": "a calculated one from the Materials Project"}, "ground_state": {"method": "r²SCAN", "program": "our DFT code", "energy_above_hull_meV_per_atom": 0, "magnetic_order_without_4f_moments": "none"}, "notes_on_the_results": {"notes": ["The free electrons' plasma energy is 4.48 eV (4.0 across c and 5.3 along c). The plasmon is given for light polarised along c, where the crystal conducts best. That polarisation's ε₁ first rises through zero at 2.39 eV, but with an ε₂ of 6.7 that is too damped to count as a plasmon. The lowest zero that is sharp, or has little loss, is the plasmon at 14.77 eV.", "Up to 8 eV, the mean ε₂ of the transitions between bands has a local peak of 32 at 1.0 eV. For light polarised along c, the ε₂ of the transitions between bands is already over 1 at 0.3 eV, the lowest energy that is looked at, so no onset is given. A clear window, in which it stays under 1 just above the plasmon, is looked for only where the plasmon lies under 5 eV.", "At 633 nm, by axis, ε is 5.8 + 21i across c and −3.8 + 8.2i along c.", "The absorption of a small sphere of it in water has no strong, clear peak between 0.5 and 5 eV, but rises to 58 μm² per μm³ by 5 eV. The sphere's plasmon needs ε₁ near −3.5 and a small ε₂.", "From 1.33 eV to 2.39 eV, ε₁ is negative for one polarisation and positive for another, and that is the widest of several such stretches. But to count as hyperbolic it has to be larger in size than ε₂ in both, and no such range is 0.05 eV wide. Within that stretch it comes nearest at 1.88 eV, where ε is 6.4 + 19i across c and −4.9 + 8.7i along c.", "The remaining notes are on the crystal's structure and ground state.", "Learned potentials relaxed some other structures of this formula and put them higher, and DFT didn't calculate them, so one may still be lower."]}, "run_times": {"this_property": ["Our DFT code, r²SCAN single point with independent-particle optics (5 atoms, 972 k-points, 35 empty bands): 3.2 min on 4 vCPUs (AMD EPYC)."]}}